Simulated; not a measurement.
{"formula": "Sr3Nb5O15", "space_group": "P4/mbm", "property": "Bader charges", "method": {"name": "r²SCAN, with Bader's analysis of the density", "program": "our DFT code", "known_error": "In our tests on over 100 crystals, our DFT code's and VASP's mean charges of an element differed by 0.01 e in the median, and by about 0.3 e at most, in perchlorates, where our DFT code's match a calculation with all the electrons."}, "notes": ["Sites are numbered by element in the order of the structure's list, and are given only where an element's atoms differ by 0.05 e or more.", "A Bader charge is not an oxidation state: in a salt it's usually smaller, and in an alloy it also counts how the atoms share the space.", "Our own script averages the atoms' charges, and gives any maximum of the density on a bond between two like atoms of a non-metal or metalloid to those atoms.", "Electrons between the atoms, as in an electride, count as an atom's unless the density has a maximum there."], "caution": "The crystal's structure or ground state is in some doubt; see the notes after the results.", "structure": {"cell": {"a": 12.461, "c": 3.948}, "sites": [["Sr", "2a", 0, 0, 0], ["Sr", "4g", 0.1636, 0.6636, 0], ["Nb", "2c", 0, 0.5, 0.5], ["Nb", "8j", 0.0817, 0.21, 0.5], ["O", "2d", 0, 0.5, 0], ["O", "4h", 0.2676, 0.7676, 0.5], ["O", "8i", 0.0836, 0.2059, 0], ["O", "8j", 0.0085, 0.6591, 0.5], ["O", "8j", 0.0622, 0.8643, 0.5]], "relaxed_in": "r²SCAN", "starting_structure": "a calculated one from the Materials Project"}, "values": {"mean_charges_e": {"Sr": 1.68, "Nb": 2.84, "O": -1.28}, "charges_of_unlike_sites_e": {"Sr1": 1.64, "Sr2": 1.7, "O1": -1.25, "O2": -1.32, "O3": -1.26, "O4": -1.29, "O5": -1.28}, "mean_basin_volumes_Å3": {"Sr": 17.1, "Nb": 9.1, "O": 14.0}}, "ground_state": {"method": "r²SCAN", "program": "our DFT code", "energy_above_hull_meV_per_atom": 31, "magnetic_order": "none"}, "notes_on_the_results": {"notes": ["The remaining notes are on the crystal's structure and ground state.", "The crystal's relaxation began in space group P4bm with 46 atoms in the primitive cell, and ended within 0.03 Å of the higher symmetry of space group P4/mbm.", "The ground state's Fermi level lies about 0.5 eV above a gap of about 2.4 eV, with 2 electrons between them for every 46 atoms. A functional without exact exchange, or a high symmetry, can spread out a carrier that the real crystal traps."]}, "run_times": {"this_property": ["Our DFT code, r²SCAN single point with Bader charges (46 atoms, 144 k-points): 46 s on 16 vCPUs (AMD EPYC)."]}}